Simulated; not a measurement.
{"material": "PtBi on 6H-SiC(0001)", "family": "contacts to silicon carbide", "design": {"semiconductor": "6H-SiC", "face": "(0001)", "contact": "PtBi"}, "name": "PtBi on 6H-SiC(0001)", "semiconductor": "6H-SiC", "semiconductor_face": "(0001)", "contact": "PtBi", "contact_structure": "relaxed from COD 9008911", "contact_space_group": "P6_3/mmc", "spin": "none, so any magnetic order is left out", "terminating_element": null, "segregated_element": null, "method": "Periodic cells of alternating semiconductor and contact, each with two interfaces and its own orientation of the contact, which takes the strain. The learned potential PET-MAD chose each cell's endings and arrangement. Our DFT code then relaxed all but the semiconductor's middle in r²SCAN (PAW, 480 eV). A barrier joins r²SCAN's Fermi level to the bulk's HSE06 band edges through the electrostatic potential in that middle, with spin–orbit coupling in the valence edge. It is the named face's, and the interface energy is the mean of that face's and the opposite one's. The interface energy is against the bulk semiconductor and the strained contact, whose strain energy is the learned potential's, at the chemical potentials given, which are in the middle of any range that is left free, and against the pure element for any added atoms. That with no reservoir has each cell at the potentials that favour it least, of those that the two crystals allow. A relaxation has settled once its forces are under 0.12 eV/Å and the next step promises under 0.03 eV, or once they are under 0.35 eV/Å and two steps have gained under 0.03 eV.", "check_against_measurements": {"summary": "This method failed its comparison with measurements on such contacts. Against 8 published barriers of cleanly laid or reacted contacts on bare 6H-SiC, it was 0.39 eV off (root mean square), and 0.18 eV too high on average. Seven more, on oxygen-covered 3C-SiC, were 0.71 eV too low. Over all 15, the difference between two contacts was 0.51 eV off, which is worse than the 0.41 eV of predicting none, and had the right sign in only 12 of 23 pairs that differ by 0.2 eV or more. Most compounds, and interface energies, are unchecked. The calculated gaps are 0.11 to 0.14 eV under the measured ones in Hara's thesis (Kyoto University). So these values are this method's, and aren't known to be a real contact's.", "properties": {}}, "notes": ["on this polar face the barrier is rough, as the potential's slope in the semiconductor's middle is followed in a straight line to the face", "every interface is clean and at 0 K; the search lets the outer 3 to 4 Å of each crystal mix, which for a reactive metal can take up most or all of the contact, as that may be only 11 Å thick", "the search is short and can miss the lowest arrangement, and the barriers have no image lowering or band bending", "the k-mesh is shifted to leave out the zone's centre, so states at a band's very edge aren't sampled; a negative barrier means that the Fermi level lies in the band, and its size is rough", "VASP supplied the band edges' small steps from the k-mesh to the true extrema, and the spin–orbit shift", "the search could add or remove outer atoms, so the element that meets the contact needn't be the one that usually ends this face"], "electron_barrier_eV": 1.38, "hole_barrier_eV": 1.53, "hse06_band_gap_eV": 2.91, "interface_energy_J_per_m2": 0.65, "interface_energy_with_no_reservoir_J_per_m2": 1.28, "values_are": "means over the cells", "cells_without_a_result": 0, "barrier_standard_error_eV": 0.19, "barrier_standard_error_is": "from the 0.27 eV by which such a contact's cells usually scatter", "chemical_potentials_against_the_elements_eV": {"Si": -0.36, "C": -0.36, "Pt": -0.28, "Bi": -0.28}, "cells": [{"contact_face": "(10-10)", "contact_strains_percent": [5.4, -4.0], "area_angstrom2": 49.2, "formula": "C48Bi12Pt19Si54", "electron_barrier_eV": 1.28, "hole_barrier_eV": 1.63, "interface_energy_J_per_m2": 0.67, "rough_electron_barrier_at_the_opposite_face_eV": 0.9, "k_mesh": [6, 4, 1], "largest_force_eV_per_angstrom": 0.095, "relaxation_settled": true, "thickest_mixed_layer_angstrom": 0.0, "contact_atoms": 31, "contact_atoms_over_3.6_angstrom_from_the_semiconductors": 18, "structure_from_the_learned_potential": {"lattice_angstrom": [[0.0, 5.329, 0.0], [-9.23, 0.0, 0.0], [-0.761, -2.303, 35.69]], "species": ["Bi", "Bi", "Bi", "Bi", "Pt", "Pt", "Pt", "Pt", "Pt", "Si", "Si", "Si", "Si", "Si", "Si", "C", "C", "C", "C", "C", "C", "Si", "Si", "Si", "Si", "Si", "Si", "C", "C", "C", "C", "C", "C", "Si", "Si", "Si", "Si", "Si", "Si", "C", "C", "C", "C", "C", "C", "Si", "Si", "Si", "Si", "Si", "Si", "C", "C", "C", "C", "C", "C", "Si", "Si", "Si", "Si", "Si", "Si", "C", "C", "C", "C", "C", "C", "Si", "Si", "Si", "Si", "Si", "Si", "C", "C", "C", "C", "C", "C", "Si", "Si", "Si", "Si", "Si", "Si", "C", "C", "C", "C", "C", "C", "Si", "Si", "Si", "Si", "Si", "Si", "C", "C", "C", "C", "C", "C", "Si", "Si", "Si", "Si", "Si", "Si", "Pt", "Pt", "Pt", "Pt", "Pt", "Pt", "Bi", "Bi", "Bi", "Bi", "Pt", "Pt", "Pt", "Pt", "Bi", "Bi", "Bi", "Bi", "Pt", "Pt", "Pt", "Pt"], "cartesian_positions_angstrom": [[-5.355, 0.027, -13.95], [-0.803, 0.004, -13.956], [-7.687, 2.74, -13.008], [-3.074, 2.824, -12.861], [-5.683, 3.69, -11.309], [-0.469, 3.678, -11.31], [-1.511, 0.992, -11.103], [-4.637, 1.011, -11.101], [-7.688, 0.486, -11.111], [-9.019, 1.901, -9.791], [-6.365, 1.907, -9.79], [-7.693, 3.997, -9.747], [-3.067, 2.001, -9.707], [-4.246, 4.46, -9.679], [-1.912, 4.444, -9.677], [-9.224, 1.776, -7.898], [-6.161, 1.778, -7.897], [-7.693, 4.41, -7.891], [-3.077, 1.784, -7.846], [-4.61, 4.449, -7.844], [-1.546, 4.448, -7.843], [-6.162, 5.326, -7.271], [-9.224, 5.325, -7.271], [-4.626, 2.666, -7.234], [-1.528, 2.666, -7.233], [-7.693, 2.652, -7.215], [-3.078, 0.011, -7.195], [-6.16, 5.329, -5.367], [-7.693, 2.659, -5.337], [-3.078, 5.334, -5.322], [-4.622, 2.663, -5.347], [0.003, 0.0, -5.368], [-1.534, 2.663, -5.346], [-7.693, 4.441, -4.719], [0.0, 1.771, -4.712], [-4.622, 4.442, -4.714], [-6.155, 1.771, -4.713], [-1.533, 4.442, -4.714], [-3.077, 1.782, -4.709], [-7.692, 4.441, -2.831], [0.0, 1.776, -2.831], [-4.615, 4.441, -2.831], [-6.153, 1.776, -2.831], [-1.538, 4.441, -2.831], [-3.077, 1.776, -2.831], [0.0, 3.553, -2.204], [-1.538, 0.888, -2.204], [-6.153, 3.553, -2.204], [-7.692, 0.888, -2.204], [-3.077, 3.553, -2.204], [-4.615, 0.888, -2.204], [0.0, 3.553, -0.317], [-1.538, 0.888, -0.317], [-6.153, 3.553, -0.317], [-7.692, 0.888, -0.317], [-3.077, 3.553, -0.317], [-4.615, 0.888, -0.317], [-6.153, 5.329, 0.314], [-7.692, 2.664, 0.314], [-3.077, 5.329, 0.314], [-4.615, 2.664, 0.314], [0.0, 0.0, 0.314], [-1.538, 2.664, 0.314], [-6.153, 5.329, 2.206], [-7.692, 2.664, 2.206], [-3.077, 5.329, 2.206], [-4.615, 2.664, 2.206], [0.0, 0.0, 2.206], [-1.538, 2.664, 2.206], [0.0, 3.553, 2.831], [-1.538, 0.888, 2.831], [-6.153, 3.553, 2.831], [-7.692, 0.888, 2.831], [-3.077, 3.553, 2.831], [-4.615, 0.888, 2.831], [-0.001, 3.553, 4.718], [-1.538, 0.889, 4.724], [-6.154, 3.552, 4.717], [-7.694, 0.889, 4.722], [-3.075, 3.553, 4.718], [-4.612, 0.889, 4.722], [-7.692, 4.439, 5.342], [-0.003, 1.781, 5.353], [-4.614, 4.439, 5.342], [-6.153, 1.775, 5.346], [-1.538, 4.438, 5.35], [-3.073, 1.781, 5.352], [-7.694, 4.439, 7.227], [-4.614, 4.438, 7.227], [-6.154, 1.77, 7.238], [-1.539, 4.442, 7.244], [-0.007, 1.789, 7.25], [-3.071, 1.789, 7.249], [-3.08, 5.338, 7.852], [-9.227, 0.009, 7.853], [-6.153, 5.314, 7.852], [-7.689, 2.666, 7.864], [-4.618, 2.665, 7.864], [-1.539, 2.676, 7.909], [-3.089, 0.021, 9.732], [-9.218, 0.022, 9.733], [-6.155, 5.282, 9.751], [-7.678, 2.659, 9.767], [-4.63, 2.659, 9.768], [-1.54, 2.695, 9.867], [-6.154, 1.729, 10.369], [-1.538, 4.518, 10.396], [-4.593, 4.429, 10.411], [-7.714, 4.428, 10.413], [-9.206, 1.782, 10.451], [-3.101, 1.782, 10.451], [-6.155, 0.881, 12.529], [-1.54, 0.06, 12.547], [-8.239, 4.459, 12.697], [-4.068, 4.462, 12.695], [-3.63, 1.787, 12.733], [-8.68, 1.785, 12.736], [-6.151, 3.186, 13.973], [-1.539, 3.047, 13.989], [-8.46, 0.444, 15.431], [-3.85, 0.442, 15.438], [-1.54, 4.417, 16.569], [-6.146, 4.45, 16.63], [-1.563, 1.755, 16.633], [-6.151, 1.79, 16.573], [-8.464, 3.096, 17.762], [-3.849, 3.11, 17.815], [-1.552, 0.383, 19.146], [-6.148, 0.436, 19.148], [-3.844, 4.414, 20.417], [-8.44, 4.349, 20.308], [-3.85, 1.77, 20.327], [-8.49, 1.722, 20.222]]}, "structure_relaxed_in_r2scan": {"lattice_angstrom": [[0.0, 5.329, 0.0], [-9.23, 0.0, 0.0], [-0.76, -2.332, 35.732]], "species": ["Bi", "Bi", "Bi", "Bi", "Pt", "Pt", "Pt", "Pt", "Pt", "Si", "Si", "Si", "Si", "Si", "Si", "C", "C", "C", "C", "C", "C", "Si", "Si", "Si", "Si", "Si", "Si", "C", "C", "C", "C", "C", "C", "Si", "Si", "Si", "Si", "Si", "Si", "C", "C", "C", "C", "C", "C", "Si", "Si", "Si", "Si", "Si", "Si", "C", "C", "C", "C", "C", "C", "Si", "Si", "Si", "Si", "Si", "Si", "C", "C", "C", "C", "C", "C", "Si", "Si", "Si", "Si", "Si", "Si", "C", "C", "C", "C", "C", "C", "Si", "Si", "Si", "Si", "Si", "Si", "C", "C", "C", "C", "C", "C", "Si", "Si", "Si", "Si", "Si", "Si", "C", "C", "C", "C", "C", "C", "Si", "Si", "Si", "Si", "Si", "Si", "Pt", "Pt", "Pt", "Pt", "Pt", "Pt", "Bi", "Bi", "Bi", "Bi", "Pt", "Pt", "Pt", "Pt", "Bi", "Bi", "Bi", "Bi", "Pt", "Pt", "Pt", "Pt"], "cartesian_positions_angstrom": [[-5.36, 0.053, -14.007], [-0.803, 0.027, -14.004], [-7.685, 2.733, -13.017], [-3.082, 2.821, -12.886], [-5.681, 3.678, -11.299], [-0.465, 3.679, -11.299], [-1.44, 1.022, -11.085], [-4.716, 1.023, -11.079], [-7.69, 0.478, -11.094], [-8.989, 1.925, -9.767], [-6.395, 1.928, -9.764], [-7.69, 3.995, -9.746], [-3.075, 1.94, -9.722], [-4.238, 4.482, -9.694], [-1.918, 4.478, -9.698], [-9.221, 1.781, -7.882], [-6.163, 1.781, -7.881], [-7.691, 4.406, -7.884], [-3.076, 1.781, -7.847], [-4.604, 4.443, -7.85], [-1.55, 4.442, -7.852], [-6.157, 5.324, -7.279], [-9.227, 5.324, -7.281], [-4.624, 2.664, -7.235], [-1.53, 2.664, -7.236], [-7.692, 2.653, -7.201], [-3.076, 0.007, -7.201], [-6.156, 5.327, -5.365], [-7.692, 2.659, -5.324], [-3.076, 5.331, -5.322], [-4.619, 2.661, -5.343], [0.003, -0.002, -5.366], [-1.534, 2.661, -5.343], [-7.692, 4.442, -4.724], [0.0, 1.769, -4.717], [-4.621, 4.44, -4.72], [-6.154, 1.769, -4.717], [-1.532, 4.44, -4.72], [-3.076, 1.778, -4.713], [-7.692, 4.441, -2.831], [0.0, 1.776, -2.831], [-4.615, 4.441, -2.831], [-6.153, 1.776, -2.831], [-1.538, 4.441, -2.831], [-3.077, 1.776, -2.831], [0.0, 3.553, -2.204], [-1.538, 0.888, -2.204], [-6.153, 3.553, -2.204], [-7.692, 0.888, -2.204], [-3.077, 3.553, -2.204], [-4.615, 0.888, -2.204], [0.0, 3.553, -0.317], [-1.538, 0.888, -0.317], [-6.153, 3.553, -0.317], [-7.692, 0.888, -0.317], [-3.077, 3.553, -0.317], [-4.615, 0.888, -0.317], [-6.153, 5.329, 0.314], [-7.692, 2.664, 0.314], [-3.077, 5.329, 0.314], [-4.615, 2.664, 0.314], [0.0, 0.0, 0.314], [-1.538, 2.664, 0.314], [-6.153, 5.329, 2.206], [-7.692, 2.664, 2.206], [-3.077, 5.329, 2.206], [-4.615, 2.664, 2.206], [0.0, 0.0, 2.206], [-1.538, 2.664, 2.206], [0.0, 3.553, 2.831], [-1.538, 0.888, 2.831], [-6.153, 3.553, 2.831], [-7.692, 0.888, 2.831], [-3.077, 3.553, 2.831], [-4.615, 0.888, 2.831], [-0.002, 3.554, 4.713], [-1.539, 0.888, 4.721], [-6.154, 3.552, 4.713], [-7.695, 0.891, 4.718], [-3.076, 3.554, 4.713], [-4.613, 0.891, 4.718], [-7.693, 4.441, 5.339], [-0.004, 1.783, 5.351], [-4.615, 4.441, 5.339], [-6.154, 1.776, 5.345], [-1.539, 4.438, 5.35], [-3.074, 1.783, 5.351], [-7.694, 4.438, 7.217], [-4.616, 4.438, 7.217], [-6.154, 1.77, 7.23], [-1.539, 4.439, 7.237], [-0.007, 1.788, 7.24], [-3.072, 1.788, 7.241], [-3.082, 5.336, 7.85], [-9.227, 0.008, 7.85], [-6.156, 5.313, 7.852], [-7.69, 2.667, 7.865], [-4.619, 2.667, 7.864], [-1.54, 2.672, 7.913], [-3.089, 0.018, 9.719], [-9.221, 0.018, 9.719], [-6.157, 5.283, 9.745], [-7.682, 2.663, 9.758], [-4.629, 2.663, 9.759], [-1.54, 2.684, 9.861], [-6.156, 1.739, 10.348], [-1.54, 4.508, 10.377], [-4.592, 4.433, 10.406], [-7.722, 4.431, 10.416], [-9.203, 1.772, 10.451], [-3.108, 1.772, 10.452], [-6.154, 0.845, 12.472], [-1.54, 0.059, 12.507], [-8.212, 4.438, 12.721], [-4.093, 4.438, 12.703], [-3.593, 1.758, 12.75], [-8.714, 1.753, 12.747], [-6.152, 3.102, 13.976], [-1.533, 3.087, 14.006], [-8.458, 0.44, 15.475], [-3.844, 0.456, 15.484], [-1.549, 4.429, 16.587], [-6.116, 4.422, 16.687], [-1.556, 1.779, 16.704], [-6.159, 1.775, 16.604], [-8.46, 3.13, 17.797], [-3.844, 3.089, 17.843], [-1.543, 0.384, 19.168], [-6.147, 0.45, 19.166], [-3.846, 4.444, 20.386], [-8.424, 4.388, 20.311], [-3.843, 1.792, 20.366], [-8.491, 1.744, 20.256]]}}, {"contact_face": "(10-10)", "contact_strains_percent": [-4.0, -6.3], "area_angstrom2": 65.6, "formula": "C64Bi18Pt25Si72", "electron_barrier_eV": 1.48, "hole_barrier_eV": 1.43, "interface_energy_J_per_m2": 0.64, "rough_electron_barrier_at_the_opposite_face_eV": 1.21, "k_mesh": [6, 2, 1], "largest_force_eV_per_angstrom": 0.067, "relaxation_settled": true, "thickest_mixed_layer_angstrom": 0.1, "contact_atoms": 43, "contact_atoms_over_3.6_angstrom_from_the_semiconductors": 26, "structure_from_the_learned_potential": {"lattice_angstrom": [[0.0, 5.329, 0.0], [-12.307, 0.0, 0.0], [3.09, 2.54, 36.371]], "species": ["Bi", "Bi", "Bi", "Bi", "Bi", "Bi", "Pt", "Pt", "Pt", "Pt", "Pt", "Pt", "Pt", "Si", "Si", "Si", "Si", "Si", "Si", "Si", "C", "C", "C", "C", "C", "C", "C", "C", "Si", "Si", "Si", "Si", "Si", "Si", "Si", "Si", "C", "C", "C", "C", "C", "C", "C", "C", "Si", "Si", "Si", "Si", "Si", "Si", "Si", "Si", "C", "C", "C", "C", "C", "C", "C", "C", "Si", "Si", "Si", "Si", "Si", "Si", "Si", "Si", "C", "C", "C", "C", "C", "C", "C", "C", "Si", "Si", "Si", "Si", "Si", "Si", "Si", "Si", "C", "C", "C", "C", "C", "C", "C", "C", "Si", "Si", "Si", "Si", "Si", "Si", "Si", "Si", "C", "C", "C", "C", "C", "C", "C", "C", "Si", "Si", "Si", "Si", "Si", "Si", "Si", "Si", "C", "C", "C", "C", "C", "C", "C", "C", "Si", "Si", "Si", "Si", "Si", "Si", "Si", "Si", "C", "C", "C", "C", "C", "C", "C", "C", "Si", "Si", "Si", "Si", "Si", "Si", "Si", "Si", "Si", "Pt", "Pt", "Pt", "Pt", "Pt", "Pt", "Bi", "Bi", "Bi", "Bi", "Bi", "Bi", "Pt", "Pt", "Pt", "Pt", "Pt", "Pt", "Bi", "Bi", "Bi", "Bi", "Bi", "Bi", "Pt", "Pt", "Pt", "Pt", "Pt", "Pt"], "cartesian_positions_angstrom": [[-6.164, 3.055, -14.078], [-2.084, 3.018, -13.932], [-10.244, 3.014, -13.928], [-12.311, 0.274, -13.036], [-8.024, 0.432, -12.925], [-4.289, 0.434, -12.914], [-6.156, 3.891, -11.317], [-10.285, 1.049, -11.234], [-2.023, 1.044, -11.225], [-12.297, 3.185, -11.117], [-3.202, 3.682, -11.042], [-9.107, 3.692, -11.04], [-6.155, 1.397, -9.89], [-1.384, 4.539, -9.819], [-10.924, 4.552, -9.815], [-12.309, 1.352, -9.759], [-8.636, 1.79, -9.718], [-3.675, 1.786, -9.714], [-4.734, 4.74, -9.663], [-7.574, 4.747, -9.662], [-1.544, 4.442, -7.923], [-10.764, 4.444, -7.92], [-9.178, 1.79, -7.894], [-3.132, 1.789, -7.891], [-12.309, 1.747, -7.905], [-4.64, 4.447, -7.821], [-7.669, 4.448, -7.822], [-6.154, 1.775, -7.763], [-10.75, 2.655, -7.309], [-1.56, 2.655, -7.308], [-9.223, 0.01, -7.255], [-3.086, 0.009, -7.255], [-12.308, 5.31, -7.241], [-7.671, 2.676, -7.203], [-4.639, 2.675, -7.2], [-6.154, 0.023, -7.159], [-9.237, 0.001, -5.358], [-10.768, 2.662, -5.39], [-6.154, 5.328, -5.293], [-7.695, 2.67, -5.319], [-3.072, 5.33, -5.358], [-4.614, 2.671, -5.318], [-0.001, -0.01, -5.354], [-1.541, 2.662, -5.389], [-10.768, 4.435, -4.727], [-0.001, 1.776, -4.738], [-7.698, 4.444, -4.705], [-9.236, 1.777, -4.722], [-4.609, 4.444, -4.704], [-6.154, 1.782, -4.699], [-1.54, 4.435, -4.726], [-3.072, 1.777, -4.722], [-10.768, 4.441, -2.831], [0.0, 1.776, -2.831], [-7.692, 4.441, -2.831], [-9.23, 1.776, -2.831], [-4.615, 4.441, -2.831], [-6.153, 1.776, -2.831], [-1.538, 4.441, -2.831], [-3.077, 1.776, -2.831], [0.0, 3.553, -2.204], [-1.538, 0.888, -2.204], [-9.23, 3.553, -2.204], [-10.768, 0.888, -2.204], [-6.153, 3.553, -2.204], [-7.692, 0.888, -2.204], [-3.077, 3.553, -2.204], [-4.615, 0.888, -2.204], [0.0, 3.553, -0.317], [-1.538, 0.888, -0.317], [-9.23, 3.553, -0.317], [-10.768, 0.888, -0.317], [-6.153, 3.553, -0.317], [-7.692, 0.888, -0.317], [-3.077, 3.553, -0.317], [-4.615, 0.888, -0.317], [-9.23, 0.0, 0.314], [-10.768, 2.664, 0.314], [-6.153, 5.329, 0.314], [-7.692, 2.664, 0.314], [-3.077, 5.329, 0.314], [-4.615, 2.664, 0.314], [0.0, 0.0, 0.314], [-1.538, 2.664, 0.314], [-9.23, 0.0, 2.206], [-10.768, 2.664, 2.206], [-6.153, 5.329, 2.206], [-7.692, 2.664, 2.206], [-3.077, 5.329, 2.206], [-4.615, 2.664, 2.206], [0.0, 0.0, 2.206], [-1.538, 2.664, 2.206], [0.0, 3.553, 2.831], [-1.538, 0.888, 2.831], [-9.23, 3.553, 2.831], [-10.768, 0.888, 2.831], [-6.153, 3.553, 2.831], [-7.692, 0.888, 2.831], [-3.077, 3.553, 2.831], [-4.615, 0.888, 2.831], [-0.003, 3.551, 4.72], [-1.536, 0.891, 4.718], [-9.23, 3.556, 4.717], [-10.766, 0.886, 4.72], [-6.15, 3.551, 4.72], [-7.694, 0.887, 4.72], [-3.077, 3.557, 4.725], [-4.616, 0.891, 4.717], [-10.773, 4.436, 5.347], [0.005, 1.772, 5.349], [-7.687, 4.437, 5.347], [-9.23, 1.784, 5.346], [-4.617, 4.449, 5.352], [-6.158, 1.772, 5.349], [-1.537, 4.449, 5.353], [-3.076, 1.776, 5.345], [-3.076, 1.777, 7.229], [-12.297, 1.766, 7.237], [-6.164, 1.767, 7.237], [-7.686, 4.431, 7.233], [-10.773, 4.431, 7.234], [-1.532, 4.457, 7.246], [-4.622, 4.456, 7.245], [-9.23, 1.791, 7.235], [-9.23, 5.333, 7.813], [-1.526, 2.672, 7.835], [-4.628, 2.671, 7.836], [-3.078, 5.331, 7.887], [-6.17, 5.328, 7.899], [-7.685, 2.66, 7.89], [-12.289, 5.327, 7.899], [-10.775, 2.66, 7.89], [-9.231, 0.014, 9.652], [-1.516, 2.681, 9.69], [-4.638, 2.681, 9.69], [-3.078, 5.335, 9.818], [-7.675, 2.646, 9.812], [-12.257, 5.318, 9.829], [-10.787, 2.646, 9.814], [-6.206, 5.318, 9.83], [-3.078, 1.832, 10.284], [-1.505, 4.431, 10.435], [-4.649, 4.43, 10.436], [-7.798, 4.422, 10.428], [-10.663, 4.422, 10.428], [-9.231, 1.745, 10.415], [-6.101, 1.774, 10.472], [-0.053, 1.773, 10.474], [-3.077, 2.731, 12.447], [-9.224, 4.436, 12.413], [-5.23, 1.609, 12.717], [-0.922, 1.609, 12.717], [-4.883, 4.255, 12.779], [-1.274, 4.254, 12.78], [-9.226, 1.845, 12.741], [-11.225, 0.242, 13.987], [-7.228, 0.241, 13.995], [-3.075, 0.432, 14.387], [-9.231, 2.998, 15.358], [-1.004, 3.026, 15.464], [-5.148, 3.026, 15.465], [-3.079, 4.347, 16.966], [-7.218, 4.166, 16.954], [-11.249, 4.159, 16.961], [-3.076, 1.704, 16.932], [-7.202, 1.488, 16.562], [-11.26, 1.481, 16.553], [-0.969, 0.338, 18.25], [-5.186, 0.337, 18.25], [-9.232, 0.319, 18.188], [-3.076, 2.988, 19.518], [-7.195, 2.942, 19.486], [-11.265, 2.944, 19.492], [-5.193, 4.314, 20.846], [-9.231, 4.251, 20.908], [-0.966, 4.315, 20.849], [-5.155, 1.635, 20.931], [-9.23, 1.541, 20.772], [-0.998, 1.638, 20.935]]}, "structure_relaxed_in_r2scan": {"lattice_angstrom": [[0.0, 5.329, 0.0], [-12.307, 0.0, 0.0], [3.083, 2.613, 36.4]], "species": ["Bi", "Bi", "Bi", "Bi", "Bi", "Bi", "Pt", "Pt", "Pt", "Pt", "Pt", "Pt", "Pt", "Si", "Si", "Si", "Si", "Si", "Si", "Si", "C", "C", "C", "C", "C", "C", "C", "C", "Si", "Si", "Si", "Si", "Si", "Si", "Si", "Si", "C", "C", "C", "C", "C", "C", "C", "C", "Si", "Si", "Si", "Si", "Si", "Si", "Si", "Si", "C", "C", "C", "C", "C", "C", "C", "C", "Si", "Si", "Si", "Si", "Si", "Si", "Si", "Si", "C", "C", "C", "C", "C", "C", "C", "C", "Si", "Si", "Si", "Si", "Si", "Si", "Si", "Si", "C", "C", "C", "C", "C", "C", "C", "C", "Si", "Si", "Si", "Si", "Si", "Si", "Si", "Si", "C", "C", "C", "C", "C", "C", "C", "C", "Si", "Si", "Si", "Si", "Si", "Si", "Si", "Si", "C", "C", "C", "C", "C", "C", "C", "C", "Si", "Si", "Si", "Si", "Si", "Si", "Si", "Si", "C", "C", "C", "C", "C", "C", "C", "C", "Si", "Si", "Si", "Si", "Si", "Si", "Si", "Si", "Si", "Pt", "Pt", "Pt", "Pt", "Pt", "Pt", "Bi", "Bi", "Bi", "Bi", "Bi", "Bi", "Pt", "Pt", "Pt", "Pt", "Pt", "Pt", "Bi", "Bi", "Bi", "Bi", "Bi", "Bi", "Pt", "Pt", "Pt", "Pt", "Pt", "Pt"], "cartesian_positions_angstrom": [[-6.16, 3.018, -14.105], [-2.091, 2.946, -13.945], [-10.231, 2.944, -13.947], [-12.308, 0.204, -13.04], [-8.041, 0.365, -12.965], [-4.273, 0.366, -12.964], [-6.153, 3.905, -11.367], [-10.294, 1.055, -11.247], [-2.016, 1.054, -11.248], [-12.31, 3.18, -11.106], [-3.163, 3.722, -11.003], [-9.144, 3.722, -11.002], [-6.154, 1.426, -9.865], [-1.354, 4.587, -9.791], [-10.955, 4.585, -9.792], [-12.307, 1.35, -9.752], [-8.65, 1.804, -9.732], [-3.658, 1.803, -9.732], [-4.773, 4.725, -9.67], [-7.534, 4.726, -9.671], [-1.541, 4.452, -7.906], [-10.767, 4.452, -7.907], [-9.176, 1.787, -7.899], [-3.131, 1.787, -7.899], [-12.307, 1.749, -7.9], [-4.643, 4.451, -7.826], [-7.664, 4.451, -7.827], [-6.154, 1.777, -7.758], [-10.748, 2.658, -7.315], [-1.559, 2.658, -7.315], [-9.218, 0.01, -7.254], [-3.089, 0.01, -7.254], [-12.307, 5.318, -7.222], [-7.672, 2.678, -7.205], [-4.635, 2.677, -7.205], [-6.154, 0.024, -7.158], [-9.233, 0.004, -5.355], [-10.766, 2.664, -5.389], [-6.154, 5.329, -5.291], [-7.694, 2.673, -5.32], [-3.074, 5.334, -5.355], [-4.613, 2.673, -5.32], [-0.0, -0.004, -5.343], [-1.541, 2.664, -5.389], [-10.767, 4.436, -4.728], [-0.0, 1.781, -4.737], [-7.697, 4.445, -4.704], [-9.236, 1.78, -4.724], [-4.61, 4.445, -4.704], [-6.154, 1.784, -4.702], [-1.54, 4.436, -4.728], [-3.071, 1.781, -4.724], [-10.768, 4.441, -2.831], [0.0, 1.776, -2.831], [-7.692, 4.441, -2.831], [-9.23, 1.776, -2.831], [-4.615, 4.441, -2.831], [-6.153, 1.776, -2.831], [-1.538, 4.441, -2.831], [-3.077, 1.776, -2.831], [0.0, 3.553, -2.204], [-1.538, 0.888, -2.204], [-9.23, 3.553, -2.204], [-10.768, 0.888, -2.204], [-6.153, 3.553, -2.204], [-7.692, 0.888, -2.204], [-3.077, 3.553, -2.204], [-4.615, 0.888, -2.204], [0.0, 3.553, -0.317], [-1.538, 0.888, -0.317], [-9.23, 3.553, -0.317], [-10.768, 0.888, -0.317], [-6.153, 3.553, -0.317], [-7.692, 0.888, -0.317], [-3.077, 3.553, -0.317], [-4.615, 0.888, -0.317], [-9.23, 0.0, 0.314], [-10.768, 2.664, 0.314], [-6.153, 5.329, 0.314], [-7.692, 2.664, 0.314], [-3.077, 5.329, 0.314], [-4.615, 2.664, 0.314], [0.0, 0.0, 0.314], [-1.538, 2.664, 0.314], [-9.23, 0.0, 2.206], [-10.768, 2.664, 2.206], [-6.153, 5.329, 2.206], [-7.692, 2.664, 2.206], [-3.077, 5.329, 2.206], [-4.615, 2.664, 2.206], [0.0, 0.0, 2.206], [-1.538, 2.664, 2.206], [0.0, 3.553, 2.831], [-1.538, 0.888, 2.831], [-9.23, 3.553, 2.831], [-10.768, 0.888, 2.831], [-6.153, 3.553, 2.831], [-7.692, 0.888, 2.831], [-3.077, 3.553, 2.831], [-4.615, 0.888, 2.831], [-0.003, 3.55, 4.719], [-1.538, 0.89, 4.714], [-9.23, 3.554, 4.712], [-10.767, 0.885, 4.718], [-6.151, 3.55, 4.719], [-7.694, 0.885, 4.718], [-3.077, 3.556, 4.726], [-4.616, 0.89, 4.714], [-10.772, 4.435, 5.343], [0.003, 1.771, 5.347], [-7.688, 4.435, 5.343], [-9.23, 1.784, 5.342], [-4.617, 4.449, 5.353], [-6.156, 1.77, 5.346], [-1.536, 4.448, 5.353], [-3.077, 1.774, 5.345], [-3.076, 1.772, 7.228], [-12.302, 1.764, 7.233], [-6.158, 1.765, 7.233], [-7.688, 4.43, 7.228], [-10.771, 4.43, 7.228], [-1.533, 4.453, 7.246], [-4.621, 4.452, 7.246], [-9.23, 1.791, 7.228], [-9.23, 5.334, 7.805], [-1.53, 2.668, 7.84], [-4.623, 2.667, 7.84], [-3.077, 5.328, 7.893], [-6.172, 5.324, 7.894], [-7.682, 2.656, 7.882], [-12.287, 5.324, 7.894], [-10.779, 2.656, 7.882], [-9.23, 0.028, 9.646], [-1.528, 2.675, 9.697], [-4.626, 2.675, 9.698], [-3.077, 5.327, 9.827], [-7.674, 2.643, 9.805], [-12.257, 5.315, 9.83], [-10.786, 2.644, 9.806], [-6.204, 5.316, 9.829], [-3.076, 1.814, 10.31], [-1.501, 4.426, 10.435], [-4.653, 4.426, 10.435], [-7.797, 4.42, 10.397], [-10.662, 4.421, 10.398], [-9.23, 1.755, 10.408], [-6.106, 1.773, 10.454], [-0.048, 1.773, 10.454], [-3.077, 2.685, 12.493], [-9.229, 4.403, 12.378], [-5.284, 1.606, 12.69], [-0.87, 1.605, 12.689], [-4.861, 4.245, 12.783], [-1.294, 4.245, 12.784], [-9.228, 1.808, 12.747], [-11.225, 0.223, 14.004], [-7.233, 0.221, 14.006], [-3.077, 0.426, 14.394], [-9.23, 3.012, 15.315], [-1.003, 3.034, 15.472], [-5.151, 3.034, 15.472], [-3.077, 4.363, 16.985], [-7.221, 4.182, 16.984], [-11.241, 4.184, 16.98], [-3.076, 1.711, 16.937], [-7.208, 1.505, 16.553], [-11.252, 1.507, 16.552], [-0.954, 0.354, 18.266], [-5.2, 0.354, 18.266], [-9.23, 0.357, 18.206], [-3.077, 3.007, 19.502], [-7.213, 2.966, 19.5], [-11.249, 2.968, 19.497], [-5.174, 4.311, 20.821], [-9.232, 4.237, 20.965], [-0.98, 4.313, 20.82], [-5.162, 1.635, 20.9], [-9.232, 1.524, 20.78], [-0.991, 1.636, 20.9]]}}], "notes_on_the_results": {"notes": ["the search could add or remove atoms at the chemical potentials given, as if from a reservoir, and the interface energy includes what that gained; had the two crystals been their only source, with pure elements left over, the same cells would give 1.28 J/m², or less if those elements reacted in turn"]}, "run_times": ["structure search with the learned potential PET-MAD, 3 runs (133 to 202 atoms): 628 to 875 s each on 16 vCPUs (AMD EPYC, Intel Xeon).", "r²SCAN relaxation in our DFT code, 2 runs (133 to 179 atoms): 201 to 227 s each on 16 vCPUs (Intel Xeon).", "r²SCAN single point in our DFT code (133 atoms): 442 s on 16 vCPUs (AMD EPYC).", "r²SCAN single point in our DFT code (179 atoms): 164 s on 16 vCPUs (AMD EPYC)."]}